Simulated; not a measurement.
{"formula": "(NH4)2TiP4O13", "space_group": "P-1", "property": "electric field gradients and quadrupole couplings", "method": {"name": "r²SCAN+rVV10", "program": "dft", "known_error": "In our tests on 74 crystals, 83 quadrupole couplings of various elements lay typically 10% from the measured ones, and within 25% four times in five, though small ones can be far off."}, "notes": ["The gradients are for atoms at rest. Vzz is the tensor's principal value of largest size. A coupling is the size of eQVzz/h, for the isotope's tabulated quadrupole moment Q (Stone, IAEA, INDC(NDS)-0833, 2021). A site's number counts its element's sites in the structure's order.", "Our tests had no ²H, and no ¹⁴N in a molecule. Where water or a CH₃, NH₃ or NH₄ group turns, a measured coupling is an average, and can be far smaller.", "The remaining notes are on the crystal's structure and ground state.", "In a wide-gap oxide of Ti, V, Nb, Ta, Mo or W, the gap in r²SCAN+rVV10 is typically 0 to 15% below the measured edge of absorption, by our tests."], "caution": "Some of these results are doubtful; see the notes after them.", "structure": {"cell": {"a": 5.052, "b": 7.901, "c": 14.753, "alpha": 83.38, "beta": 83.65, "gamma": 80.92}, "sites": [["N", "2i", 0.1795, 0.2377, 0.4943], ["N", "2i", 0.2392, 0.1659, 0.9658], ["H", "2i", 0.2377, 0.1146, 0.5247], ["H", "2i", 0.2141, 0.2454, 0.9068], ["H", "2i", -0.0134, 0.2851, 0.5201], ["H", "2i", 0.1894, 0.2348, 0.4251], ["H", "2i", 0.2678, 0.0396, 0.9509], ["H", "2i", 0.0646, 0.1855, 0.0093], ["H", "2i", 0.3202, 0.3095, 0.5088], ["H", "2i", 0.4032, 0.1876, 0.9962], ["Ti", "2i", 0.0473, 0.4417, 0.2395], ["P", "2i", 0.1812, 0.8311, 0.212], ["P", "2i", 0.1839, 0.9128, 0.6888], ["P", "2i", 0.3875, 0.7214, 0.8577], ["P", "2i", 0.4762, 0.5961, 0.344], ["O", "2i", 0.0235, 0.2107, 0.2992], ["O", "2i", 0.0237, 0.0996, 0.7046], ["O", "2i", 0.0643, 0.6774, 0.1866], ["O", "2i", 0.2263, 0.5832, 0.8367], ["O", "2i", 0.2218, 0.4661, 0.6647], ["O", "2i", 0.2328, 0.9645, 0.1376], ["O", "2i", 0.2897, 0.8011, 0.9444], ["O", "2i", 0.3254, 0.4589, 0.3147], ["O", "2i", 0.3141, 0.3518, 0.1459], ["O", "2i", 0.3465, 0.9266, 0.6001], ["O", "2i", 0.3617, 0.8699, 0.7727], ["O", "2i", 0.367, 0.6581, 0.4336], ["O", "2i", 0.4429, 0.754, 0.2619]], "relaxed_in": "r²SCAN+rVV10", "starting_structure": "a calculated one from the Materials Project"}, "values": {"sites": {"N1": {"Vzz_1e21_V_per_m2": 0.61, "asymmetry": 0.72, "Vzz_axis": "towards a neighbouring H", "isotope": "14N", "quadrupole_coupling_size_MHz": 0.299, "highest_NQR_line_MHz": 0.278}, "N2": {"Vzz_1e21_V_per_m2": 0.71, "asymmetry": 0.62, "Vzz_axis": "towards a neighbouring H", "isotope": "14N", "quadrupole_coupling_size_MHz": 0.351, "highest_NQR_line_MHz": 0.317}, "H1": {"Vzz_1e21_V_per_m2": 2.64, "asymmetry": 0.01, "isotope": "2H", "quadrupole_coupling_size_MHz": 0.182, "highest_NQR_line_MHz": 0.137}, "H2": {"Vzz_1e21_V_per_m2": 3.25, "asymmetry": 0.01, "isotope": "2H", "quadrupole_coupling_size_MHz": 0.225, "highest_NQR_line_MHz": 0.169}, "H3": {"Vzz_1e21_V_per_m2": 2.66, "asymmetry": 0.01, "isotope": "2H", "quadrupole_coupling_size_MHz": 0.184, "highest_NQR_line_MHz": 0.138}, "H4": {"Vzz_1e21_V_per_m2": 3.28, "asymmetry": 0.01, "isotope": "2H", "quadrupole_coupling_size_MHz": 0.227, "highest_NQR_line_MHz": 0.17}, "H5": {"Vzz_1e21_V_per_m2": 2.78, "asymmetry": 0.02, "isotope": "2H", "quadrupole_coupling_size_MHz": 0.192, "highest_NQR_line_MHz": 0.145}, "H6": {"Vzz_1e21_V_per_m2": 2.71, "asymmetry": 0.02, "isotope": "2H", "quadrupole_coupling_size_MHz": 0.187, "highest_NQR_line_MHz": 0.141}, "H7": {"Vzz_1e21_V_per_m2": 2.88, "asymmetry": 0.04, "isotope": "2H", "quadrupole_coupling_size_MHz": 0.199, "highest_NQR_line_MHz": 0.151}, "H8": {"Vzz_1e21_V_per_m2": 2.79, "asymmetry": 0.02, "isotope": "2H", "quadrupole_coupling_size_MHz": 0.193, "highest_NQR_line_MHz": 0.146}, "Ti": {"Vzz_1e21_V_per_m2": 2.14, "asymmetry": 0.96, "isotope": "49Ti", "quadrupole_coupling_size_MHz": 12.8, "highest_NQR_line_MHz": 2.47}, "P1": {"Vzz_1e21_V_per_m2": -7.11, "asymmetry": 0.43}, "P2": {"Vzz_1e21_V_per_m2": -7.25, "asymmetry": 0.43}, "P3": {"Vzz_1e21_V_per_m2": 6.22, "asymmetry": 0.73}, "P4": {"Vzz_1e21_V_per_m2": 6.33, "asymmetry": 0.88}, "O1": {"Vzz_1e21_V_per_m2": 8.98, "asymmetry": 0.3, "isotope": "17O", "quadrupole_coupling_size_MHz": 5.56, "highest_NQR_line_MHz": 1.64}, "O2": {"Vzz_1e21_V_per_m2": 13.3, "asymmetry": 0.4, "isotope": "17O", "quadrupole_coupling_size_MHz": 8.22, "highest_NQR_line_MHz": 2.4}, "O3": {"Vzz_1e21_V_per_m2": 8.99, "asymmetry": 0.28, "isotope": "17O", "quadrupole_coupling_size_MHz": 5.57, "highest_NQR_line_MHz": 1.65}, "O4": {"Vzz_1e21_V_per_m2": 8.96, "asymmetry": 0.26, "isotope": "17O", "quadrupole_coupling_size_MHz": 5.55, "highest_NQR_line_MHz": 1.64}, "O5": {"Vzz_1e21_V_per_m2": 9.12, "asymmetry": 0.14, "isotope": "17O", "quadrupole_coupling_size_MHz": 5.64, "highest_NQR_line_MHz": 1.69}, "O6": {"Vzz_1e21_V_per_m2": 7.18, "asymmetry": 0.2, "isotope": "17O", "quadrupole_coupling_size_MHz": 4.45, "highest_NQR_line_MHz": 1.32}, "O7": {"Vzz_1e21_V_per_m2": 7.74, "asymmetry": 0.09, "isotope": "17O", "quadrupole_coupling_size_MHz": 4.79, "highest_NQR_line_MHz": 1.43}, "O8": {"Vzz_1e21_V_per_m2": 8.93, "asymmetry": 0.24, "isotope": "17O", "quadrupole_coupling_size_MHz": 5.53, "highest_NQR_line_MHz": 1.64}, "O9": {"Vzz_1e21_V_per_m2": 8.98, "asymmetry": 0.17, "isotope": "17O", "quadrupole_coupling_size_MHz": 5.56, "highest_NQR_line_MHz": 1.66}, "O10": {"Vzz_1e21_V_per_m2": 7.39, "asymmetry": 0.17, "isotope": "17O", "quadrupole_coupling_size_MHz": 4.58, "highest_NQR_line_MHz": 1.36}, "O11": {"Vzz_1e21_V_per_m2": 13.6, "asymmetry": 0.35, "isotope": "17O", "quadrupole_coupling_size_MHz": 8.43, "highest_NQR_line_MHz": 2.47}, "O12": {"Vzz_1e21_V_per_m2": 7.55, "asymmetry": 0.13, "isotope": "17O", "quadrupole_coupling_size_MHz": 4.67, "highest_NQR_line_MHz": 1.4}, "O13": {"Vzz_1e21_V_per_m2": 12.6, "asymmetry": 0.53, "isotope": "17O", "quadrupole_coupling_size_MHz": 7.8, "highest_NQR_line_MHz": 2.23}}}, "ground_state": {"method": "r²SCAN+rVV10", "program": "dft", "energy_above_hull_meV_per_atom": 0, "magnetic_order": "none"}, "notes_on_the_results": {"notes": ["By Löwdin's projections, N1's p orbital along the axis of Vzz holds 1.40 electrons, and the two across it 1.42 each on average; N2's p orbital along the axis of Vzz holds 1.39 electrons, and the two across it 1.42 each on average. These counts move charge from anions to cations, so they compare only between sites with like neighbours, and to about 0.03 electron. In our tests an imbalance of under 0.2 electron followed the gradient poorly.", "Where the asymmetry is near 1, Vzz's sign and axis say little."]}, "run_times": {"this_property": ["r²SCAN+rVV10 single point with electric field gradients (56 atoms, 80 k-points): 31 s on 16 vCPUs (AMD EPYC).", "r²SCAN+rVV10 single point (56 atoms, 80 k-points): 50 s on 16 vCPUs (AMD EPYC).", "Together these used 22 vCPU-minutes."]}}